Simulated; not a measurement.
{"formula": "BaAuSb", "space_group": "P-6m2", "property": "electric field gradients and quadrupole couplings", "method": {"name": "r²SCAN+rVV10", "program": "dft", "known_error": "These runs use's own PAW data, which differ from the ground state's."}, "notes": ["The gradients are for atoms at rest. Vzz is the tensor's principal value of largest size. A coupling is the size of eQVzz/h, for the isotope's tabulated quadrupole moment Q (Stone, IAEA, INDC(NDS)-0833, 2021).", "Spin–orbit coupling is left out, which can move the gradients at and beside Au and Sb. In our tests it moved some heavy elements' by next to nothing, and Bi's in Bi₂Se₃ by over half."], "caution": "Some of these results are doubtful; see the notes after them.", "values": {"sites": {"Ba": {"Vzz_1e21_V_per_m2": -3.8, "asymmetry": 0.0, "isotope": "137Ba", "quadrupole_coupling_size_MHz": 21.7, "highest_NQR_line_MHz": 10.8}, "Au": {"Vzz_1e21_V_per_m2": 44.6, "asymmetry": 0.0, "Vzz_axis": "along c", "isotope": "197Au", "quadrupole_coupling_size_MHz": 590, "highest_NQR_line_MHz": 295}, "Sb": {"Vzz_1e21_V_per_m2": -24.4, "asymmetry": 0.0, "isotope": "121Sb", "quadrupole_coupling_size_MHz": 320, "highest_NQR_line_MHz": 96.0}}}, "structure": {"cell": {"a": 4.741, "c": 4.744}, "sites": [["Ba", "1a", 0, 0, 0], ["Au", "1d", "1/3", "2/3", 0.5], ["Sb", "1f", "2/3", "1/3", 0.5]], "relaxed_in": "r²SCAN+rVV10", "starting_structure": "a calculated one from the Alexandria database"}, "ground_state": {"method": "r²SCAN+rVV10", "program": "dft", "energy_above_hull_meV_per_atom": 19, "magnetic_order": "none"}, "notes_on_the_results": {"notes": ["By Löwdin's projections in the DFT code, Au's d orbitals hold 9.69 electrons, and dxy + dx²−y² − (dxz + dyz)/2 − dz² is −0.04, with z along the axis of Vzz. These counts move charge from anions to cations, so they compare only between sites with like neighbours, and to about 0.03 electron. A positive imbalance makes Vzz more positive, but uneven p orbitals, which aren't counted, often outweigh it.", "The gradient at Au is less sure than the known error says. Those of linear gold(I) were 11 to 38% too small, and those of square-planar gold(III) up to 1.9 mm/s off, most of all where the measured one is near zero.", "At Ba and Sb, a coarser mesh of k-points may change the gradient by up to a quarter, or by 0.04 × 10²¹ V/m² where it is small.", "The remaining notes are on the crystal's structure and ground state.", "The crystal lies 19 meV per atom above another structure of this formula, a measured one (COD 2200818) in space group P6_3/mmc."]}, "run_times": {"this_property": ["r²SCAN+rVV10 single point with electric field gradients (3 atoms, 24×24×24 k-mesh): 67 s on 4 vCPUs (Intel Xeon).", "r²SCAN+rVV10 single point with electric field gradients on a coarser k-mesh as a check (3 atoms, 17×17×17 k-mesh): 22 s on 4 vCPUs (Intel Xeon).", "r²SCAN+rVV10 single point (3 atoms, 14×14×14 k-mesh): 23 s on 4 vCPUs (Intel Xeon).", "Together these used 7.5 vCPU-minutes."]}}